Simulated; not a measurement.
{"formula": "La2NbPt3Ge4", "space_group": "P-4m2", "property": "Bader charges", "method": {"name": "r²SCAN, with Bader's analysis of the density", "program": "our DFT code", "known_error": "In our tests on over 100 crystals, our DFT code's and VASP's mean charges of an element differed by 0.01 e in the median, and by about 0.3 e at most, in perchlorates, where our DFT code's match a calculation with all the electrons."}, "notes": ["Sites are numbered by element in the order of the structure's list, and are given only where an element's atoms differ by 0.05 e or more.", "A Bader charge is not an oxidation state: in a salt it's usually smaller, and in an alloy it also counts how the atoms share the space.", "Our own script averages the atoms' charges, and gives any maximum of the density on a bond between two like atoms of a non-metal or metalloid to those atoms.", "Electrons between the atoms, as in an electride, count as an atom's unless the density has a maximum there.", "The values leave out spin–orbit coupling."], "caution": "The crystal's structure or ground state is in some doubt; see the notes after the results.", "values": {"mean_charges_e": {"La": 1.62, "Nb": 0.98, "Pt": -1.3, "Ge": -0.08}, "charges_of_unlike_sites_e": {"Pt1": -1.25, "Pt2": -1.32, "Ge1": 0.3, "Ge2": 0.29, "Ge3": -0.46}, "mean_basin_volumes_Å3": {"La": 21.3, "Nb": 16.9, "Pt": 23.7, "Ge": 17.1}}, "structure": {"cell": {"a": 4.332, "c": 10.596}, "sites": [["La", "2g", 0, 0.5, 0.2637], ["Nb", "1a", 0, 0, 0], ["Pt", "1b", 0.5, 0.5, 0], ["Pt", "2g", 0, 0.5, 0.6201], ["Ge", "1c", 0.5, 0.5, 0.5], ["Ge", "1d", 0, 0, 0.5], ["Ge", "2g", 0, 0.5, 0.8601]], "relaxed_in": "r²SCAN", "starting_structure": "a calculated one from the Alexandria database"}, "ground_state": {"method": "r²SCAN", "program": "our DFT code", "energy_above_hull_meV_per_atom": 49, "magnetic_order": "antiferromagnetic", "kind_of_order_is_decided_in_this_method": false}, "notes_on_the_results": {"notes": ["The remaining notes are on the crystal's structure and ground state.", "The magnetic order is undecided, since the lowest states are too close to rank with confidence. Only some starts reach its moments, and DFT often gives such a metal moments that the real one lacks, so this one's may not be real."]}, "run_times": {"this_property": ["Our DFT code, r²SCAN single point with Bader charges (20 atoms, 256 k-points, spin-polarised): 80 s on 16 vCPUs (AMD EPYC)."]}}